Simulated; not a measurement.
{"formula": "InGa3As4", "space_group": "P-43m", "property": "thermal expansion", "method": {"name": "the quasi-harmonic approximation to first order (Grüneisen's relation), by finite displacements in r²SCAN+rVV10", "program": "The DFT code for the forces and stresses, with our own scripts for the phonons and their sums", "known_error": "In our test of r²SCAN on 31 insulators without moments, mostly simple and all bonded in three dimensions, the mean coefficient near 300 K was typically 9% from the measured one, and nine in ten were within 20%."}, "notes": ["The phonons are frozen waves at 5 special wavevectors, in supercells of up to 32 atoms, with the crystal pulled and pushed by up to 0.8%.", "The modes and the stiffness are kept as at 0 K, so above 300 K a real crystal's coefficient usually rises further than these do.", "The full quasi-harmonic approximation, which lets the crystal soften as it swells and here, as a simplification, takes each frequency as a straight line in the strain, tends to overshoot in insulators.", "The listed modes are at the volume of 0 K, and their Grüneisen parameters are for pressure from all sides. A single mode's is less sure than a group's, above all at a low frequency.", "Left out are defects, melting and other changes of phase, and any anharmonicity beyond the modes' shift with strain.", "A mean coefficient is over the directions, and at one temperature unless a range is named. The bulk moduli are Reuss's bound. Those at 0 and 300 K are the static lattice's at those temperatures' volumes, so they have only the softening that comes from swelling. The modes are grouped by frequency, and their Grüneisen parameters are weighted by heat capacity. Those, the thermal pressures and any compliances are at the volume of 0 K with zero-point motion, and the mean coefficient is the thermal pressure over three times the modulus there.", "Wavevectors q are in the reciprocal axes of the conventional cell."], "caution": "The crystal's structure or ground state is in some doubt; see the notes after the results.", "structure": {"cell": {"a": 5.757}, "sites": [["In", "1a", 0, 0, 0], ["Ga", "3c", 0, 0.5, 0.5], ["As", "4e", 0.2596, 0.2596, 0.2596]], "relaxed_in": "r²SCAN+rVV10", "starting_structure": "an ordered model of a disordered alloy, made by putting other elements into a structure from the Materials Project or the Crystallography Open Database and relaxing it with the learned potential PET-OMat"}, "values": {"mean_linear_expansion_at_300_K_1e-6_per_K": 6.1, "mean_linear_expansion_by_temperature_1e-6_per_K": {"100 K": 2.8, "200 K": 5.4, "300 K": 6.1, "400 K": 6.4, "500 K": 6.5, "700 K": 6.7, "1000 K": 6.7, "1300 K": 6.8}, "mean_linear_expansion_from_300_to_1000_K_1e-6_per_K": 6.6, "fully_quasi_harmonic_expansion_at_300_K_1e-6_per_K": 6.3, "mean_gruneisen_parameter_at_300_K": 0.78, "mean_frequency_by_third_of_the_modes_cm-1": {"lowest": 74, "middle": 192, "highest": 249}, "gruneisen_parameter_by_third_of_the_modes": {"lowest": -0.2, "middle": 1.2, "highest": 1.4}, "part_of_mean_expansion_by_third_of_the_modes_1e-6_per_K": {"lowest": -0.5, "middle": 3.1, "highest": 3.6}, "thermal_pressure_at_300_K_MPa_per_K": 1.3, "zero_point_swelling_percent_of_volume": 0.35, "volume_at_300_K_Å3_per_atom": 24.01, "density_at_300_K_g_per_cm3": 5.39, "static_bulk_modulus_GPa": 70, "bulk_modulus_at_0_K_GPa": 69, "bulk_modulus_at_300_K_GPa": 68, "heat_capacity_at_constant_pressure_at_300_K_J_per_K_mol_atoms": 23.4, "specific_heat_at_300_K_J_per_g_K": 0.301, "calculated_wavevectors": [{"at": "q = (1/4, 0, 0)", "percent_of_zone": 12.5, "modes_as_cm-1_and_gruneisen_parameter": [[40, 0.2], [40, 0.2], [63, 1.2], [69, -0.9], [69, -0.9], [76, -0.4], [87, -0.5], [89, -0.5], [89, -0.5], [176, 1.21], [199, 1.41], [204, 1.09], [204, 1.09], [206, 1.24], [237, 1.7], [237, 1.7], [241, 1.42], [241, 1.42], [243, 1.09], [245, 1.65], [250, 1.51], [250, 1.51], [254, 1.42], [273, 1.14]]}, {"at": "q = (1/4, 1/4, 0)", "percent_of_zone": 25.0, "modes_as_cm-1_and_gruneisen_parameter": [[42, -0.2], [57, 0.2], [70, -0.9], [76, -0.2], [79, -0.1], [83, -0.5], [91, -0.3], [92, 0.9], [103, 0.1], [166, 1.2], [172, 1.17], [194, 1.1], [203, 1.36], [223, 1.3], [230, 1.33], [237, 1.64], [239, 1.7], [239, 1.39], [246, 1.47], [249, 1.38], [249, 1.31], [254, 1.56], [254, 1.51], [268, 1.2]]}, {"at": "q = (1/2, 1/4, 0)", "percent_of_zone": 25.0, "modes_as_cm-1_and_gruneisen_parameter": [[63, -0.1], [64, -0.3], [75, 0.1], [79, 0.0], [79, 0.0], [84, -0.2], [100, 0.1], [105, 0.1], [128, 1.1], [133, 1.1], [169, 1.2], [177, 1.09], [209, 1.35], [209, 1.4], [235, 1.35], [238, 1.34], [239, 1.64], [239, 1.58], [243, 1.53], [245, 1.55], [252, 1.31], [254, 1.52], [261, 1.44], [263, 1.23]]}, {"at": "q = (1/2, 1/4, 1/4)", "percent_of_zone": 25.0, "modes_as_cm-1_and_gruneisen_parameter": [[56, -0.8], [64, -0.6], [66, -0.2], [73, 0.1], [76, -0.1], [77, -0.5], [89, 0.1], [98, 0.1], [146, 1.0], [150, 1.0], [168, 0.9], [179, 0.92], [214, 1.51], [215, 1.43], [237, 1.35], [238, 1.38], [238, 1.4], [241, 1.61], [241, 1.58], [247, 1.56], [250, 1.33], [256, 1.54], [257, 1.29], [259, 1.4]]}, {"at": "q = (1/2, 1/2, 1/4)", "percent_of_zone": 12.5, "modes_as_cm-1_and_gruneisen_parameter": [[58, -0.8], [58, -0.8], [65, -0.8], [66, -0.8], [70, -0.1], [78, -0.1], [78, -0.1], [80, 0.0], [167, 0.8], [168, 0.8], [168, 0.8], [181, 0.95], [224, 1.45], [224, 1.45], [227, 1.48], [233, 1.45], [240, 1.42], [240, 1.42], [243, 1.54], [248, 1.36], [251, 1.62], [253, 1.39], [253, 1.39], [259, 1.49]]}]}, "ground_state": {"method": "r²SCAN+rVV10", "program": "dft", "energy_above_hull_meV_per_atom": 20, "magnetic_order": "none"}, "notes_on_the_results": {"notes": ["As a check, a set that samples the zone more coarsely (2 special wavevectors, in supercells of up to 32 atoms) gives a mean coefficient of 6.1 × 10⁻⁶/K and a mean Grüneisen parameter of 0.78. Both sets were chosen by the learned potentials PET-OMAD and PET-MAD, which give 5.4 and 6.6 × 10⁻⁶/K for the mean coefficient, on structures that the potentials relaxed and DFT didn't.", "In the coarser set of wavevectors, the Grüneisen parameters of the groups of modes differ by up to 0.02, and their mean frequencies by up to 1%.", "Modes with a negative Grüneisen parameter cancel 11% of what the rest adds to the mean coefficient. In the coarser set that share is 11%.", "In DFT the crystal has no imaginary mode at the wavevectors that were calculated for these numbers, near the volume that zero-point motion gives it. It is stable throughout the zone in the learned potentials PET-OMAD, PET-MAD and PET-OMat, on structures that the potentials relaxed and DFT didn't.", "A separate calculation of its harmonic spectrum, by frozen waves, found no imaginary mode at its own wavevectors.", "The remaining notes are on the crystal's structure and ground state.", "At its size, the gap in r²SCAN+rVV10 is typically 20 to 40% too narrow, by our tests, and can be under half the real one."]}, "run_times": {"this_property": ["The learned potential PET-OMAD, relaxation, and quasi-harmonic phonons in supercells (8-atom unit cell): 44 s on 4 vCPUs (AMD EPYC).", "The learned potential PET-MAD, relaxation, and quasi-harmonic phonons in supercells (8-atom unit cell): 67 s on 4 vCPUs (Intel Xeon).", "The learned potential PET-OMat, relaxation, and quasi-harmonic phonons in supercells (8-atom unit cell): 51 s on 4 vCPUs (AMD EPYC).", "r²SCAN+rVV10 single point, 28 runs: from 7 s (8 atoms, 7×7×7 k-mesh) to 6.6 min (32 atoms, 80 k-points) on 4 vCPUs, summing to 81 min.", "r²SCAN+rVV10 single point, 22 runs (32 atoms): from 55 s to 2.6 min (both of those: 72 k-points) on 16 vCPUs, summing to 34 min.", "r²SCAN+rVV10 single point, 14 runs (32 atoms): from 5 s (72 k-points) to 6 s (96 k-points) on one H100 GPU, summing to 72 s.", "Together these used 15 vCPU-hours and 72 s of an H100."]}}